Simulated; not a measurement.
{"material": "amorphous Zn₀.₈Si₀.₂O₁.₂ on GaN", "family": "amorphous insulators on GaN and silicon carbide", "design": {"channel": "GaN", "host": "Zn", "guest": "Si", "share": 0.2, "nitrogen": 0}, "what": "one periodic stack of amorphous Zn₀.₈Si₀.₂O₁.₂ and GaN(0001), with two interfaces", "formula": "Ga120Zn52H18N120O87Si13", "method": "Quenched from the melt with the learned potential PET-MAD, and partly relaxed in r²SCAN with the channel's inner planes held. The barriers use this stack's line-up, HSE06 edges for the channel, and dielectric-dependent PBE0 edges for the vibrating glass. The channel is two mirrored halves, whose backs are capped with hydrogen and face each other across a gap.", "check_against_measurements": {"summary": "Barriers for holes were compared with 18 photoemission values from three groups, mostly of simple oxides on GaN. A change of insulator within one group's values was 0.63 eV off, against 1.03 eV for predicting no change, but among the metal oxides alone it was hardly better than predicting no change. Barriers for electrons failed the same check (1.6 eV off, no better than no change), and oxynitrides, the interface's own dipole and the other properties are unchecked.", "properties": {"barrier for holes": {"bar": "missed, with an error in a change of 0.63 eV, where 0.5 was allowed and predicting no change gives 1.03", "least_change_taken_as_resolved": "0.65 eV"}}, "failed": {"barrier for electrons": "an error in a change of 1.63 eV, against a bar of 0.50 and 1.60 for predicting no change"}}, "known_limit": "Against 12 measured cases on GaN and SiC, ten of this method's conduction edges were within about 0.8 eV, as often high as low. MgO's was about 3 eV too low, and that of an oxide of Al and Ti 1.5 eV too high. So a change in the barrier for electrons between insulators was no better than predicting none.", "caveats": ["By our own rule, a cell is partly crystallised if its cations' strongest Bragg peak is over half a perfect crystal's. Glassy ones have 0.15 to 0.4 of it, and some lie between.", "The hybrid's gaps of these glasses can miss those of real films by about 2 eV either way. Silica's is 9.9 eV against a measured 8.9 (Afanas'ev and Stesmans, 2000), and MgO's barriers on GaN are 2.3 eV for holes and 0.1 for electrons, against a measured 1.2 and 2.8 (Supardan and colleagues, 2019)."], "against_photoemission": "This very pair wasn't compared. In the check's ZnO on GaN, the barrier for holes is 0.71 eV below one group's measured value. This design may miss by another amount.", "quench_ps": 14.1, "partly_crystallised": false, "strongest_bragg_peak_of_the_cations": 0.282, "barriers_ev": {"electrons": -0.155, "holes": 1.397}, "r2scan_gap_at_one_k_point_ev": 2.055, "largest_force_left_ev_angstrom": 0.092, "structure_from_learned_potential": {"lattice_angstrom": [[9.567, 5.524, 0.0], [-9.567, 5.524, 0.0], [0.0, 0.0, 50.314]], "sites_fractional": [["Ga", 0.9946, 0.4955, 0.5571], ["Ga", 0.163, 0.8267, 0.5576], ["Ga", 0.9996, 0.9975, 0.5588], ["Ga", 0.1621, 0.33, 0.5595], ["Ga", 0.3279, 0.6634, 0.5573], ["Ga", 0.3314, 0.1651, 0.5583], ["Ga", 0.4966, 0.5014, 0.558], ["Ga", 0.6661, 0.8306, 0.5556], ["Ga", 0.4995, 0.9941, 0.5559], ["Ga", 0.6589, 0.33, 0.5578], ["Ga", 0.8293, 0.6639, 0.5576], ["Ga", 0.8306, 0.1624, 0.5545], ["N", 0.1613, 0.6607, 0.544], ["N", 0.3324, 0.9976, 0.5458], ["N", 0.1657, 0.1657, 0.5458], ["N", 0.3278, 0.4954, 0.5455], ["N", 0.4976, 0.8283, 0.5441], ["N", 0.4949, 0.333, 0.5451], ["N", 0.6644, 0.6642, 0.5447], ["N", 0.8338, 0.9967, 0.544], ["N", 0.6631, 0.1656, 0.5443], ["N", 0.827, 0.4962, 0.5452], ["N", 0.9964, 0.8294, 0.5449], ["N", 0.9979, 0.3301, 0.5448], ["Ga", 0.1661, 0.6661, 0.5058], ["Ga", 0.3328, 0.9998, 0.5064], ["Ga", 0.1665, 0.1668, 0.5067], ["Ga", 0.3323, 0.4989, 0.5065], ["Ga", 0.4994, 0.8323, 0.5055], ["Ga", 0.4992, 0.3334, 0.5063], ["Ga", 0.6665, 0.6659, 0.5058], ["Ga", 0.8342, 0.9993, 0.5056], ["Ga", 0.6661, 0.1672, 0.5056], ["Ga", 0.8326, 0.4997, 0.5062], ["Ga", 0.9995, 0.8329, 0.5063], ["Ga", 0.0009, 0.3337, 0.506], ["N", 0.0, 0.5, 0.4933], ["N", 0.1667, 0.8333, 0.4933], ["N", 0.0, 0.0, 0.4933], ["N", 0.1667, 0.3333, 0.4933], ["N", 0.3333, 0.6667, 0.4933], ["N", 0.3333, 0.1667, 0.4933], ["N", 0.5, 0.5, 0.4933], ["N", 0.6667, 0.8333, 0.4933], ["N", 0.5, 0.0, 0.4933], ["N", 0.6667, 0.3333, 0.4933], ["N", 0.8333, 0.6667, 0.4933], ["N", 0.8333, 0.1667, 0.4933], ["Ga", 0.0, 0.5, 0.4544], ["Ga", 0.1667, 0.8333, 0.4544], ["Ga", 0.0, 0.0, 0.4544], ["Ga", 0.1667, 0.3333, 0.4544], ["Ga", 0.3333, 0.6667, 0.4544], ["Ga", 0.3333, 0.1667, 0.4544], ["Ga", 0.5, 0.5, 0.4544], ["Ga", 0.6667, 0.8333, 0.4544], ["Ga", 0.5, 0.0, 0.4544], ["Ga", 0.6667, 0.3333, 0.4544], ["Ga", 0.8333, 0.6667, 0.4544], ["Ga", 0.8333, 0.1667, 0.4544], ["N", 0.1667, 0.6667, 0.4417], ["N", 0.3333, 1.0, 0.4417], ["N", 0.1667, 0.1667, 0.4417], ["N", 0.3333, 0.5, 0.4417], ["N", 0.5, 0.8333, 0.4417], ["N", 0.5, 0.3333, 0.4417], ["N", 0.6667, 0.6667, 0.4417], ["N", 0.8333, 1.0, 0.4417], ["N", 0.6667, 0.1667, 0.4417], ["N", 0.8333, 0.5, 0.4417], ["N", 0.0, 0.8333, 0.4417], ["N", 1.0, 0.3333, 0.4417], ["Ga", 0.1667, 0.6667, 0.4028], ["Ga", 0.3333, 1.0, 0.4028], ["Ga", 0.1667, 0.1667, 0.4028], ["Ga", 0.3333, 0.5, 0.4028], ["Ga", 0.5, 0.8333, 0.4028], ["Ga", 0.5, 0.3333, 0.4028], ["Ga", 0.6667, 0.6667, 0.4028], ["Ga", 0.8333, 1.0, 0.4028], ["Ga", 0.6667, 0.1667, 0.4028], ["Ga", 0.8333, 0.5, 0.4028], ["Ga", 0.0, 0.8333, 0.4028], ["Ga", 1.0, 0.3333, 0.4028], ["N", 0.0, 0.5, 0.3901], ["N", 0.1667, 0.8333, 0.3901], ["N", 0.0, 0.0, 0.3901], ["N", 0.1667, 0.3333, 0.3901], ["N", 0.3333, 0.6667, 0.3901], ["N", 0.3333, 0.1667, 0.3901], ["N", 0.5, 0.5, 0.3901], ["N", 0.6667, 0.8333, 0.3901], ["N", 0.5, 0.0, 0.3901], ["N", 0.6667, 0.3333, 0.3901], ["N", 0.8333, 0.6667, 0.3901], ["N", 0.8333, 0.1667, 0.3901], ["Ga", 0.0, 0.5, 0.3512], ["Ga", 0.1667, 0.8333, 0.3512], ["Ga", 0.0, 0.0, 0.3512], ["Ga", 0.1667, 0.3333, 0.3512], ["Ga", 0.3333, 0.6667, 0.3512], ["Ga", 0.3333, 0.1667, 0.3512], ["Ga", 0.5, 0.5, 0.3512], ["Ga", 0.6667, 0.8333, 0.3512], ["Ga", 0.5, 0.0, 0.3512], ["Ga", 0.6667, 0.3333, 0.3512], ["Ga", 0.8333, 0.6667, 0.3512], ["Ga", 0.8333, 0.1667, 0.3512], ["N", 0.1667, 0.6667, 0.3385], ["N", 0.3333, 1.0, 0.3385], ["N", 0.1667, 0.1667, 0.3385], ["N", 0.3333, 0.5, 0.3385], ["N", 0.5, 0.8333, 0.3385], ["N", 0.5, 0.3333, 0.3385], ["N", 0.6667, 0.6667, 0.3385], ["N", 0.8333, 1.0, 0.3385], ["N", 0.6667, 0.1667, 0.3385], ["N", 0.8333, 0.5, 0.3385], ["N", 0.0, 0.8333, 0.3385], ["N", 1.0, 0.3333, 0.3385], ["H", 0.3333, 1.0, 0.3182], ["H", 0.1667, 0.1667, 0.3182], ["H", 0.3333, 0.5, 0.3182], ["H", 0.5, 0.8333, 0.3182], ["H", 0.6667, 0.6667, 0.3182], ["H", 0.6667, 0.1667, 0.3182], ["H", 0.8333, 0.5, 0.3182], ["H", 0.0, 0.8333, 0.3182], ["H", 1.0, 0.3333, 0.3182], ["Ga", 0.0064, 0.5042, 0.0011], ["Ga", 0.1659, 0.8338, 0.0009], ["Ga", 0.0019, 0.9973, 0.001], ["Ga", 0.1671, 0.3335, 0.9995], ["Ga", 0.3374, 0.67, 0.0014], ["Ga", 0.336, 0.1671, 0.998], ["Ga", 0.5004, 0.5006, 0.9997], ["Ga", 0.6762, 0.8353, 0.9995], ["Ga", 0.5036, 0.9999, 0.9987], ["Ga", 0.6697, 0.3323, 0.9984], ["Ga", 0.8317, 0.6599, 0.9989], ["Ga", 0.836, 0.1649, 0.9989], ["N", 0.1714, 0.6708, 0.0137], ["N", 0.336, 0.0021, 0.0118], ["N", 0.1707, 0.1676, 0.0118], ["N", 0.3333, 0.4993, 0.0127], ["N", 0.5078, 0.8356, 0.0125], ["N", 0.5011, 0.3324, 0.0115], ["N", 0.6683, 0.6651, 0.0123], ["N", 0.8376, 0.001, 0.0132], ["N", 0.6692, 0.1662, 0.0118], ["N", 0.8351, 0.4975, 0.0126], ["N", 0.9967, 0.828, 0.0131], ["N", 0.002, 0.3337, 0.0125], ["Ga", 0.1672, 0.6672, 0.0521], ["Ga", 0.3342, 0.0009, 0.051], ["Ga", 0.1678, 0.1671, 0.0512], ["Ga", 0.3333, 0.4996, 0.0515], ["Ga", 0.5017, 0.8343, 0.0513], ["Ga", 0.5002, 0.3329, 0.0508], ["Ga", 0.6672, 0.6667, 0.0512], ["Ga", 0.8336, 0.0003, 0.0516], ["Ga", 0.6672, 0.1668, 0.0508], ["Ga", 0.8332, 0.4996, 0.0513], ["Ga", 0.9991, 0.832, 0.0516], ["Ga", 0.0001, 0.333, 0.0513], ["N", 0.0, 0.5, 0.0643], ["N", 0.1667, 0.8333, 0.0643], ["N", 0.0, 0.0, 0.0643], ["N", 0.1667, 0.3333, 0.0643], ["N", 0.3333, 0.6667, 0.0643], ["N", 0.3333, 0.1667, 0.0643], ["N", 0.5, 0.5, 0.0643], ["N", 0.6667, 0.8333, 0.0643], ["N", 0.5, 0.0, 0.0643], ["N", 0.6667, 0.3333, 0.0643], ["N", 0.8333, 0.6667, 0.0643], ["N", 0.8333, 0.1667, 0.0643], ["Ga", 0.0, 0.5, 0.1032], ["Ga", 0.1667, 0.8333, 0.1032], ["Ga", 0.0, 0.0, 0.1032], ["Ga", 0.1667, 0.3333, 0.1032], ["Ga", 0.3333, 0.6667, 0.1032], ["Ga", 0.3333, 0.1667, 0.1032], ["Ga", 0.5, 0.5, 0.1032], ["Ga", 0.6667, 0.8333, 0.1032], ["Ga", 0.5, 0.0, 0.1032], ["Ga", 0.6667, 0.3333, 0.1032], ["Ga", 0.8333, 0.6667, 0.1032], ["Ga", 0.8333, 0.1667, 0.1032], ["N", 0.1667, 0.6667, 0.116], ["N", 0.3333, 1.0, 0.116], ["N", 0.1667, 0.1667, 0.116], ["N", 0.3333, 0.5, 0.116], ["N", 0.5, 0.8333, 0.116], ["N", 0.5, 0.3333, 0.116], ["N", 0.6667, 0.6667, 0.116], ["N", 0.8333, 1.0, 0.116], ["N", 0.6667, 0.1667, 0.116], ["N", 0.8333, 0.5, 0.116], ["N", 0.0, 0.8333, 0.116], ["N", 1.0, 0.3333, 0.116], ["Ga", 0.1667, 0.6667, 0.1549], ["Ga", 0.3333, 1.0, 0.1549], ["Ga", 0.1667, 0.1667, 0.1549], ["Ga", 0.3333, 0.5, 0.1549], ["Ga", 0.5, 0.8333, 0.1549], ["Ga", 0.5, 0.3333, 0.1549], ["Ga", 0.6667, 0.6667, 0.1549], ["Ga", 0.8333, 1.0, 0.1549], ["Ga", 0.6667, 0.1667, 0.1549], ["Ga", 0.8333, 0.5, 0.1549], ["Ga", 0.0, 0.8333, 0.1549], ["Ga", 1.0, 0.3333, 0.1549], ["N", 0.0, 0.5, 0.1676], ["N", 0.1667, 0.8333, 0.1676], ["N", 0.0, 0.0, 0.1676], ["N", 0.1667, 0.3333, 0.1676], ["N", 0.3333, 0.6667, 0.1676], ["N", 0.3333, 0.1667, 0.1676], ["N", 0.5, 0.5, 0.1676], ["N", 0.6667, 0.8333, 0.1676], ["N", 0.5, 0.0, 0.1676], ["N", 0.6667, 0.3333, 0.1676], ["N", 0.8333, 0.6667, 0.1676], ["N", 0.8333, 0.1667, 0.1676], ["Ga", 0.0, 0.5, 0.2065], ["Ga", 0.1667, 0.8333, 0.2065], ["Ga", 0.0, 0.0, 0.2065], ["Ga", 0.1667, 0.3333, 0.2065], ["Ga", 0.3333, 0.6667, 0.2065], ["Ga", 0.3333, 0.1667, 0.2065], ["Ga", 0.5, 0.5, 0.2065], ["Ga", 0.6667, 0.8333, 0.2065], ["Ga", 0.5, 0.0, 0.2065], ["Ga", 0.6667, 0.3333, 0.2065], ["Ga", 0.8333, 0.6667, 0.2065], ["Ga", 0.8333, 0.1667, 0.2065], ["N", 0.1667, 0.6667, 0.2192], ["N", 0.3333, 1.0, 0.2192], ["N", 0.1667, 0.1667, 0.2192], ["N", 0.3333, 0.5, 0.2192], ["N", 0.5, 0.8333, 0.2192], ["N", 0.5, 0.3333, 0.2192], ["N", 0.6667, 0.6667, 0.2192], ["N", 0.8333, 1.0, 0.2192], ["N", 0.6667, 0.1667, 0.2192], ["N", 0.8333, 0.5, 0.2192], ["N", 0.0, 0.8333, 0.2192], ["N", 1.0, 0.3333, 0.2192], ["H", 0.3333, 1.0, 0.2395], ["H", 0.1667, 0.1667, 0.2395], ["H", 0.3333, 0.5, 0.2395], ["H", 0.5, 0.8333, 0.2395], ["H", 0.6667, 0.6667, 0.2395], ["H", 0.6667, 0.1667, 0.2395], ["H", 0.8333, 0.5, 0.2395], ["H", 0.0, 0.8333, 0.2395], ["H", 1.0, 0.3333, 0.2395], ["Zn", 0.066, 0.0581, 0.8846], ["Si", 0.3393, 0.8825, 0.8902], ["O", 0.2237, 0.2398, 0.64], ["O", 0.2385, 0.6528, 0.7793], ["O", 0.8248, 0.6443, 0.9616], ["O", 0.1132, 0.0663, 0.743], ["O", 0.7976, 0.3682, 0.6393], ["Zn", 0.6685, 0.6619, 0.9414], ["Zn", 0.8875, 0.2986, 0.613], ["Zn", 0.8101, 0.3497, 0.773], ["O", 0.4283, 0.05, 0.8907], ["O", 0.964, 0.6569, 0.8801], ["Zn", 0.6715, 0.9102, 0.7148], ["O", 0.2272, 0.1597, 0.8612], ["O", 0.249, 0.4793, 0.6389], ["Zn", 0.0765, 0.906, 0.7203], ["Si", 0.0897, 0.6789, 0.8596], ["O", 0.9898, 0.2632, 0.6416], ["O", 0.5782, 0.6012, 0.8075], ["Zn", 0.5439, 0.0865, 0.7544], ["Zn", 0.4889, 0.126, 0.6095], ["Si", 0.1476, 0.3224, 0.6281], ["O", 0.6234, 0.8227, 0.778], ["O", 0.6712, 0.8489, 0.5931], ["O", 0.3418, 0.6764, 0.9647], ["Zn", 0.0108, 0.1708, 0.7418], ["Si", 0.5949, 0.6602, 0.7783], ["O", 0.1437, 0.3618, 0.7383], ["O", 0.5052, 0.5254, 0.5947], ["O", 0.0278, 0.1112, 0.9171], ["O", 0.0733, 0.615, 0.6449], ["Si", 0.9712, 0.2324, 0.8088], ["Zn", 0.81, 0.4926, 0.6108], ["Zn", 0.1854, 0.6844, 0.9474], ["O", 0.5358, 0.7199, 0.9222], ["O", 0.5426, 0.6766, 0.6451], ["O", 0.2833, 0.0034, 0.7108], ["O", 0.3476, 0.1703, 0.5959], ["Zn", 0.6886, 0.7057, 0.6188], ["O", 0.7137, 0.06, 0.6869], ["Zn", 0.5583, 0.9931, 0.6621], ["O", 0.4924, 0.9055, 0.7371], ["Zn", 0.1517, 0.4797, 0.709], ["O", 0.8063, 0.1328, 0.5913], ["O", 0.0084, 0.9856, 0.5946], ["Zn", 0.1613, 0.1623, 0.9459], ["Zn", 0.4235, 0.7613, 0.7655], ["O", 0.6886, 0.1538, 0.7816], ["O", 0.6354, 0.3242, 0.5948], ["O", 0.8378, 0.1716, 0.8277], ["O", 0.7149, 0.6426, 0.762], ["O", 0.0462, 0.6935, 0.8291], ["O", 0.6026, 0.7179, 0.7023], ["Zn", 0.8681, 0.0118, 0.9448], ["Zn", 0.6718, 0.6265, 0.6761], ["O", 0.8122, 0.075, 0.7354], ["O", 0.1334, 0.3134, 0.5959], ["Zn", 0.0084, 0.8483, 0.8279], ["Zn", 0.4031, 0.1479, 0.8014], ["O", 0.0033, 0.3772, 0.7926], ["O", 0.3911, 0.1051, 0.7659], ["O", 0.0133, 0.9904, 0.9645], ["Zn", 0.1754, 0.7421, 0.6717], ["Zn", 0.8593, 0.0767, 0.6615], ["O", 0.9533, 0.1188, 0.7847], ["O", 0.4931, 0.5027, 0.9627], ["O", 0.6994, 0.8442, 0.9624], ["O", 0.5338, 0.4193, 0.6503], ["Zn", 0.3317, 0.5104, 0.9479], ["O", 0.1049, 0.255, 0.8265], ["O", 0.5857, 0.476, 0.9149], ["Zn", 0.9874, 0.8167, 0.9474], ["O", 0.0253, 0.519, 0.9645], ["O", 0.1516, 0.8049, 0.5932], ["Zn", 0.4322, 0.1761, 0.8649], ["Si", 0.6225, 0.3594, 0.7154], ["Zn", 0.1526, 0.646, 0.6105], ["O", 0.9443, 0.81, 0.7891], ["Zn", 0.0544, 0.0068, 0.7795], ["O", 0.9259, 0.3983, 0.919], ["O", 0.5342, 0.9932, 0.5934], ["O", 0.3501, 0.2849, 0.8148], ["O", 0.1693, 0.3346, 0.9615], ["Si", 0.9675, 0.8591, 0.6637], ["Zn", 0.5151, 0.3485, 0.9461], ["O", 0.6695, 0.342, 0.9619], ["O", 0.1574, 0.8354, 0.964], ["O", 0.1186, 0.5521, 0.8624], ["O", 0.3156, 0.666, 0.5931], ["Zn", 0.945, 0.5996, 0.7101], ["O", 0.4782, 0.1065, 0.6471], ["Zn", 0.1721, 0.0793, 0.6177], ["Zn", 0.966, 0.4382, 0.6616], ["O", 0.4802, 0.3575, 0.7257], ["O", 0.6935, 0.0032, 0.6355], ["O", 0.1577, 0.6627, 0.7089], ["Zn", 0.4499, 0.6978, 0.6769], ["O", 0.9631, 0.7299, 0.7398], ["O", 0.3323, 0.5049, 0.6934], ["O", 0.8802, 0.7879, 0.915], ["Zn", 0.3249, 0.8427, 0.7164], ["Zn", 0.0688, 0.5995, 0.7991], ["Si", 0.8812, 0.7436, 0.8844], ["O", 0.1434, 0.037, 0.8142], ["Zn", 0.6269, 0.3121, 0.6574], ["O", 0.9589, 0.8811, 0.8645], ["Zn", 0.3369, 0.9905, 0.9462], ["O", 0.7331, 0.5103, 0.7015], ["O", 0.8223, 0.7327, 0.65], ["O", 0.9712, 0.4781, 0.5936], ["O", 0.222, 0.8331, 0.8666], ["O", 0.6992, 0.303, 0.7367], ["O", 0.9449, 0.9807, 0.6759], ["O", 0.8884, 0.5469, 0.7787], ["O", 0.856, 0.1605, 0.9629], ["O", 0.5283, 0.3865, 0.8633], ["O", 0.5019, 0.1427, 0.831], ["Si", 0.4187, 0.6598, 0.8987], ["Zn", 0.5041, 0.452, 0.8295], ["Zn", 0.0743, 0.4788, 0.8961], ["Zn", 0.8439, 0.4711, 0.9452], ["O", 0.4506, 0.5859, 0.7595], ["Zn", 0.4078, 0.6074, 0.6165], ["Zn", 0.3853, 0.0805, 0.6802], ["O", 0.42, 0.7929, 0.8845], ["Zn", 0.7946, 0.2186, 0.7118], ["O", 0.3859, 0.8357, 0.6764], ["Zn", 0.3644, 0.4169, 0.6627], ["Zn", 0.9934, 0.331, 0.9471], ["Si", 0.6751, 0.9901, 0.6042], ["Zn", 0.186, 0.4726, 0.7681], ["Zn", 0.9973, 0.8123, 0.6085], ["Zn", 0.5252, 0.84, 0.9494], ["O", 0.9462, 0.3986, 0.6986], ["Zn", 0.4826, 0.3634, 0.6129], ["Zn", 0.6652, 0.1498, 0.8227], ["O", 0.3378, 0.1681, 0.9584], ["O", 0.2677, 0.5514, 0.9131], ["O", 0.4917, 0.9829, 0.9622], ["Zn", 0.7529, 0.0176, 0.7736], ["O", 0.2677, 0.8341, 0.9197], ["O", 0.0926, 0.9137, 0.6415], ["O", 0.7222, 0.6439, 0.8742], ["Si", 0.8767, 0.6817, 0.7678], ["Zn", 0.4643, 0.5337, 0.7233], ["O", 0.816, 0.6576, 0.5957], ["Si", 0.2038, 0.1861, 0.8304], ["O", 0.46, 0.5678, 0.8791], ["Zn", 0.3222, 0.1668, 0.7374], ["Si", 0.5736, 0.5144, 0.8844], ["O", 0.0179, 0.7891, 0.6872], ["O", 0.5719, 0.2364, 0.6928]]}, "structure_after_r2scan": {"lattice_angstrom": [[9.567, 5.524, 0.0], [-9.567, 5.524, 0.0], [0.0, 0.0, 50.314]], "sites_fractional": [["Ga", 0.9957, 0.4973, 0.5574], ["Ga", 0.1614, 0.8279, 0.5579], ["Ga", 0.9976, 0.9985, 0.5583], ["Ga", 0.162, 0.3317, 0.5595], ["Ga", 0.3275, 0.6656, 0.5573], ["Ga", 0.3315, 0.1647, 0.5578], ["Ga", 0.4954, 0.5017, 0.5587], ["Ga", 0.6646, 0.832, 0.5568], ["Ga", 0.4992, 0.9947, 0.557], ["Ga", 0.6592, 0.3295, 0.5576], ["Ga", 0.8262, 0.6639, 0.5588], ["Ga", 0.83, 0.1632, 0.5551], ["N", 0.1606, 0.6624, 0.5442], ["N", 0.3321, 0.997, 0.5458], ["N", 0.1655, 0.167, 0.5459], ["N", 0.3273, 0.4972, 0.5456], ["N", 0.4972, 0.83, 0.5442], ["N", 0.4952, 0.3341, 0.5452], ["N", 0.6632, 0.6653, 0.5453], ["N", 0.8321, 0.9975, 0.5441], ["N", 0.6625, 0.1649, 0.5443], ["N", 0.8276, 0.4982, 0.5457], ["N", 0.9938, 0.8289, 0.5452], ["N", 0.9972, 0.3311, 0.545], ["Ga", 0.166, 0.6663, 0.5059], ["Ga", 0.3331, 0.9995, 0.5064], ["Ga", 0.1665, 0.1672, 0.5067], ["Ga", 0.3323, 0.4993, 0.5066], ["Ga", 0.4996, 0.8328, 0.5058], ["Ga", 0.4993, 0.3338, 0.5064], ["Ga", 0.6665, 0.6663, 0.5063], ["Ga", 0.8337, 0.9993, 0.5057], ["Ga", 0.6658, 0.1667, 0.5057], ["Ga", 0.8327, 0.5003, 0.5065], ["Ga", 0.9988, 0.8325, 0.5065], ["Ga", 0.0007, 0.3337, 0.5061], ["N", 0.0, 0.5, 0.4933], ["N", 0.1667, 0.8333, 0.4933], ["N", 0.0, 0.0, 0.4933], ["N", 0.1667, 0.3333, 0.4933], ["N", 0.3333, 0.6667, 0.4933], ["N", 0.3333, 0.1667, 0.4933], ["N", 0.5, 0.5, 0.4933], ["N", 0.6667, 0.8333, 0.4933], ["N", 0.5, 0.0, 0.4933], ["N", 0.6667, 0.3333, 0.4933], ["N", 0.8333, 0.6667, 0.4933], ["N", 0.8333, 0.1667, 0.4933], ["Ga", 0.0, 0.5, 0.4544], ["Ga", 0.1667, 0.8333, 0.4544], ["Ga", 0.0, 0.0, 0.4544], ["Ga", 0.1667, 0.3333, 0.4544], ["Ga", 0.3333, 0.6667, 0.4544], ["Ga", 0.3333, 0.1667, 0.4544], ["Ga", 0.5, 0.5, 0.4544], ["Ga", 0.6667, 0.8333, 0.4544], ["Ga", 0.5, 0.0, 0.4544], ["Ga", 0.6667, 0.3333, 0.4544], ["Ga", 0.8333, 0.6667, 0.4544], ["Ga", 0.8333, 0.1667, 0.4544], ["N", 0.1667, 0.6667, 0.4417], ["N", 0.3333, 1.0, 0.4417], ["N", 0.1667, 0.1667, 0.4417], ["N", 0.3333, 0.5, 0.4417], ["N", 0.5, 0.8333, 0.4417], ["N", 0.5, 0.3333, 0.4417], ["N", 0.6667, 0.6667, 0.4417], ["N", 0.8333, 1.0, 0.4417], ["N", 0.6667, 0.1667, 0.4417], ["N", 0.8333, 0.5, 0.4417], ["N", 0.0, 0.8333, 0.4417], ["N", 1.0, 0.3333, 0.4417], ["Ga", 0.1667, 0.6667, 0.4028], ["Ga", 0.3333, 1.0, 0.4028], ["Ga", 0.1667, 0.1667, 0.4028], ["Ga", 0.3333, 0.5, 0.4028], ["Ga", 0.5, 0.8333, 0.4028], ["Ga", 0.5, 0.3333, 0.4028], ["Ga", 0.6667, 0.6667, 0.4028], ["Ga", 0.8333, 1.0, 0.4028], ["Ga", 0.6667, 0.1667, 0.4028], ["Ga", 0.8333, 0.5, 0.4028], ["Ga", 0.0, 0.8333, 0.4028], ["Ga", 1.0, 0.3333, 0.4028], ["N", 0.0, 0.5, 0.3901], ["N", 0.1667, 0.8333, 0.3901], ["N", 0.0, 0.0, 0.3901], ["N", 0.1667, 0.3333, 0.3901], ["N", 0.3333, 0.6667, 0.3901], ["N", 0.3333, 0.1667, 0.3901], ["N", 0.5, 0.5, 0.3901], ["N", 0.6667, 0.8333, 0.3901], ["N", 0.5, 0.0, 0.3901], ["N", 0.6667, 0.3333, 0.3901], ["N", 0.8333, 0.6667, 0.3901], ["N", 0.8333, 0.1667, 0.3901], ["Ga", 0.0, 0.5, 0.3512], ["Ga", 0.1667, 0.8333, 0.3512], ["Ga", 0.0, 0.0, 0.3512], ["Ga", 0.1667, 0.3333, 0.3512], ["Ga", 0.3333, 0.6667, 0.3512], ["Ga", 0.3333, 0.1667, 0.3512], ["Ga", 0.5, 0.5, 0.3512], ["Ga", 0.6667, 0.8333, 0.3512], ["Ga", 0.5, 0.0, 0.3512], ["Ga", 0.6667, 0.3333, 0.3512], ["Ga", 0.8333, 0.6667, 0.3512], ["Ga", 0.8333, 0.1667, 0.3512], ["N", 0.1667, 0.6667, 0.3385], ["N", 0.3333, 1.0, 0.3385], ["N", 0.1667, 0.1667, 0.3385], ["N", 0.3333, 0.5, 0.3385], ["N", 0.5, 0.8333, 0.3385], ["N", 0.5, 0.3333, 0.3385], ["N", 0.6667, 0.6667, 0.3385], ["N", 0.8333, 1.0, 0.3385], ["N", 0.6667, 0.1667, 0.3385], ["N", 0.8333, 0.5, 0.3385], ["N", 0.0, 0.8333, 0.3385], ["N", 1.0, 0.3333, 0.3385], ["H", 0.3333, 1.0, 0.3182], ["H", 0.1667, 0.1667, 0.3182], ["H", 0.3333, 0.5, 0.3182], ["H", 0.5, 0.8333, 0.3182], ["H", 0.6667, 0.6667, 0.3182], ["H", 0.6667, 0.1667, 0.3182], ["H", 0.8333, 0.5, 0.3182], ["H", 0.0, 0.8333, 0.3182], ["H", 1.0, 0.3333, 0.3182], ["Ga", 0.0078, 0.5065, 0.0011], ["Ga", 0.1672, 0.836, 0.0012], ["Ga", 0.0034, 0.0001, 0.0013], ["Ga", 0.1685, 0.3365, 0.9997], ["Ga", 0.3385, 0.6723, 0.0017], ["Ga", 0.3376, 0.1699, 0.9983], ["Ga", 0.5013, 0.5032, 0.0001], ["Ga", 0.6777, 0.8379, 0.9998], ["Ga", 0.5047, 0.0021, 0.9992], ["Ga", 0.6712, 0.3348, 0.9986], ["Ga", 0.8331, 0.6623, 0.999], ["Ga", 0.8374, 0.1674, 0.999], ["N", 0.1727, 0.6731, 0.0139], ["N", 0.3372, 0.0046, 0.012], ["N", 0.1723, 0.1705, 0.012], ["N", 0.3346, 0.5019, 0.0129], ["N", 0.509, 0.8377, 0.0127], ["N", 0.5027, 0.335, 0.0117], ["N", 0.6698, 0.6674, 0.0124], ["N", 0.8392, 0.0036, 0.0134], ["N", 0.6707, 0.1686, 0.0119], ["N", 0.8366, 0.4999, 0.0127], ["N", 0.998, 0.8304, 0.0131], ["N", 0.0031, 0.336, 0.0126], ["Ga", 0.1673, 0.6674, 0.0521], ["Ga", 0.3343, 0.0012, 0.0512], ["Ga", 0.168, 0.1676, 0.0512], ["Ga", 0.3333, 0.4999, 0.0516], ["Ga", 0.5018, 0.8345, 0.0514], ["Ga", 0.5004, 0.3332, 0.0509], ["Ga", 0.6674, 0.667, 0.0513], ["Ga", 0.8338, 0.0007, 0.0517], ["Ga", 0.6675, 0.1672, 0.0509], ["Ga", 0.8333, 0.5, 0.0513], ["Ga", 0.999, 0.8322, 0.0517], ["Ga", 0.0001, 0.3333, 0.0514], ["N", 0.0, 0.5, 0.0643], ["N", 0.1667, 0.8333, 0.0643], ["N", 0.0, 0.0, 0.0643], ["N", 0.1667, 0.3333, 0.0643], ["N", 0.3333, 0.6667, 0.0643], ["N", 0.3333, 0.1667, 0.0643], ["N", 0.5, 0.5, 0.0643], ["N", 0.6667, 0.8333, 0.0643], ["N", 0.5, 0.0, 0.0643], ["N", 0.6667, 0.3333, 0.0643], ["N", 0.8333, 0.6667, 0.0643], ["N", 0.8333, 0.1667, 0.0643], ["Ga", 0.0, 0.5, 0.1032], ["Ga", 0.1667, 0.8333, 0.1032], ["Ga", 0.0, 0.0, 0.1032], ["Ga", 0.1667, 0.3333, 0.1032], ["Ga", 0.3333, 0.6667, 0.1032], ["Ga", 0.3333, 0.1667, 0.1032], ["Ga", 0.5, 0.5, 0.1032], ["Ga", 0.6667, 0.8333, 0.1032], ["Ga", 0.5, 0.0, 0.1032], ["Ga", 0.6667, 0.3333, 0.1032], ["Ga", 0.8333, 0.6667, 0.1032], ["Ga", 0.8333, 0.1667, 0.1032], ["N", 0.1667, 0.6667, 0.116], ["N", 0.3333, 1.0, 0.116], ["N", 0.1667, 0.1667, 0.116], ["N", 0.3333, 0.5, 0.116], ["N", 0.5, 0.8333, 0.116], ["N", 0.5, 0.3333, 0.116], ["N", 0.6667, 0.6667, 0.116], ["N", 0.8333, 1.0, 0.116], ["N", 0.6667, 0.1667, 0.116], ["N", 0.8333, 0.5, 0.116], ["N", 0.0, 0.8333, 0.116], ["N", 1.0, 0.3333, 0.116], ["Ga", 0.1667, 0.6667, 0.1549], ["Ga", 0.3333, 1.0, 0.1549], ["Ga", 0.1667, 0.1667, 0.1549], ["Ga", 0.3333, 0.5, 0.1549], ["Ga", 0.5, 0.8333, 0.1549], ["Ga", 0.5, 0.3333, 0.1549], ["Ga", 0.6667, 0.6667, 0.1549], ["Ga", 0.8333, 1.0, 0.1549], ["Ga", 0.6667, 0.1667, 0.1549], ["Ga", 0.8333, 0.5, 0.1549], ["Ga", 0.0, 0.8333, 0.1549], ["Ga", 1.0, 0.3333, 0.1549], ["N", 0.0, 0.5, 0.1676], ["N", 0.1667, 0.8333, 0.1676], ["N", 0.0, 0.0, 0.1676], ["N", 0.1667, 0.3333, 0.1676], ["N", 0.3333, 0.6667, 0.1676], ["N", 0.3333, 0.1667, 0.1676], ["N", 0.5, 0.5, 0.1676], ["N", 0.6667, 0.8333, 0.1676], ["N", 0.5, 0.0, 0.1676], ["N", 0.6667, 0.3333, 0.1676], ["N", 0.8333, 0.6667, 0.1676], ["N", 0.8333, 0.1667, 0.1676], ["Ga", 0.0, 0.5, 0.2065], ["Ga", 0.1667, 0.8333, 0.2065], ["Ga", 0.0, 0.0, 0.2065], ["Ga", 0.1667, 0.3333, 0.2065], ["Ga", 0.3333, 0.6667, 0.2065], ["Ga", 0.3333, 0.1667, 0.2065], ["Ga", 0.5, 0.5, 0.2065], ["Ga", 0.6667, 0.8333, 0.2065], ["Ga", 0.5, 0.0, 0.2065], ["Ga", 0.6667, 0.3333, 0.2065], ["Ga", 0.8333, 0.6667, 0.2065], ["Ga", 0.8333, 0.1667, 0.2065], ["N", 0.1667, 0.6667, 0.2192], ["N", 0.3333, 1.0, 0.2192], ["N", 0.1667, 0.1667, 0.2192], ["N", 0.3333, 0.5, 0.2192], ["N", 0.5, 0.8333, 0.2192], ["N", 0.5, 0.3333, 0.2192], ["N", 0.6667, 0.6667, 0.2192], ["N", 0.8333, 1.0, 0.2192], ["N", 0.6667, 0.1667, 0.2192], ["N", 0.8333, 0.5, 0.2192], ["N", 0.0, 0.8333, 0.2192], ["N", 1.0, 0.3333, 0.2192], ["H", 0.3333, 1.0, 0.2395], ["H", 0.1667, 0.1667, 0.2395], ["H", 0.3333, 0.5, 0.2395], ["H", 0.5, 0.8333, 0.2395], ["H", 0.6667, 0.6667, 0.2395], ["H", 0.6667, 0.1667, 0.2395], ["H", 0.8333, 0.5, 0.2395], ["H", 0.0, 0.8333, 0.2395], ["H", 1.0, 0.3333, 0.2395], ["Zn", 0.0758, 0.0794, 0.8852], ["Si", 0.346, 0.8953, 0.8908], ["O", 0.2428, 0.2488, 0.6363], ["O", 0.2615, 0.6922, 0.7818], ["O", 0.8278, 0.6492, 0.9616], ["O", 0.1315, 0.0997, 0.7447], ["O", 0.8146, 0.3803, 0.6405], ["Zn", 0.6707, 0.6692, 0.942], ["Zn", 0.9044, 0.305, 0.6136], ["Zn", 0.8288, 0.3822, 0.7747], ["O", 0.4348, 0.063, 0.8923], ["O", 0.9718, 0.6777, 0.8814], ["Zn", 0.6906, 0.959, 0.7179], ["O", 0.2418, 0.1838, 0.8631], ["O", 0.2665, 0.4904, 0.6384], ["Zn", 0.0985, 0.9417, 0.7213], ["Si", 0.0952, 0.6976, 0.8605], ["O", 0.0082, 0.2752, 0.6431], ["O", 0.5985, 0.6332, 0.8097], ["Zn", 0.5672, 0.1289, 0.7562], ["Zn", 0.5016, 0.1435, 0.6099], ["Si", 0.1626, 0.3338, 0.6281], ["O", 0.6445, 0.8587, 0.7809], ["O", 0.6646, 0.8538, 0.5934], ["O", 0.344, 0.6806, 0.965], ["Zn", 0.037, 0.2123, 0.7445], ["Si", 0.6144, 0.6954, 0.7807], ["O", 0.1776, 0.4021, 0.7402], ["O", 0.4928, 0.5198, 0.5952], ["O", 0.0342, 0.1276, 0.9179], ["O", 0.1013, 0.6384, 0.6475], ["Si", 0.9968, 0.2707, 0.8106], ["Zn", 0.8105, 0.4853, 0.6092], ["Zn", 0.1888, 0.6897, 0.9475], ["O", 0.539, 0.7285, 0.9225], ["O", 0.5409, 0.6908, 0.6467], ["O", 0.3069, 0.0412, 0.7127], ["O", 0.3464, 0.1645, 0.5951], ["Zn", 0.6745, 0.6451, 0.6291], ["O", 0.7366, 0.0992, 0.688], ["Zn", 0.5804, 0.031, 0.6628], ["O", 0.5177, 0.946, 0.7399], ["Zn", 0.1784, 0.5149, 0.7101], ["O", 0.8103, 0.1389, 0.5921], ["O", 0.0023, 0.9892, 0.5942], ["Zn", 0.1653, 0.1691, 0.9466], ["Zn", 0.4462, 0.803, 0.7685], ["O", 0.7089, 0.1901, 0.7843], ["O", 0.644, 0.3236, 0.5942], ["O", 0.8646, 0.2138, 0.8298], ["O", 0.7324, 0.6773, 0.7638], ["O", 0.0512, 0.7145, 0.8303], ["O", 0.6259, 0.7664, 0.7077], ["Zn", 0.8721, 0.0164, 0.9446], ["Zn", 0.7328, 0.6944, 0.6926], ["O", 0.8382, 0.1218, 0.7378], ["O", 0.1329, 0.323, 0.5961], ["Zn", 0.0214, 0.8748, 0.8291], ["Zn", 0.4213, 0.1703, 0.8039], ["O", 0.03, 0.415, 0.7941], ["O", 0.4057, 0.1309, 0.7683], ["O", 0.017, 0.9964, 0.9648], ["Zn", 0.2044, 0.7669, 0.6736], ["Zn", 0.8711, 0.0915, 0.6619], ["O", 0.9751, 0.1551, 0.7867], ["O", 0.4942, 0.5076, 0.9631], ["O", 0.702, 0.8488, 0.9628], ["O", 0.5517, 0.4463, 0.6454], ["Zn", 0.3334, 0.5153, 0.9478], ["O", 0.1293, 0.2892, 0.8282], ["O", 0.5939, 0.4901, 0.9158], ["Zn", 0.9919, 0.8224, 0.9479], ["O", 0.0279, 0.5233, 0.9647], ["O", 0.143, 0.8088, 0.5936], ["Zn", 0.446, 0.1947, 0.8667], ["Si", 0.6389, 0.3924, 0.718], ["Zn", 0.1555, 0.6583, 0.6112], ["O", 0.9618, 0.8411, 0.7904], ["Zn", 0.0731, 0.0383, 0.781], ["O", 0.93, 0.4067, 0.9189], ["O", 0.5366, 0.0018, 0.5947], ["O", 0.3709, 0.3102, 0.817], ["O", 0.1722, 0.3409, 0.962], ["Si", 0.978, 0.8717, 0.6654], ["Zn", 0.5198, 0.3568, 0.9464], ["O", 0.6726, 0.3474, 0.9621], ["O", 0.1603, 0.8393, 0.9645], ["O", 0.1227, 0.5698, 0.8628], ["O", 0.3178, 0.6805, 0.593], ["Zn", 0.9794, 0.6331, 0.7131], ["O", 0.4921, 0.1354, 0.6483], ["Zn", 0.1676, 0.0777, 0.6159], ["Zn", 0.9811, 0.4607, 0.6623], ["O", 0.4981, 0.3888, 0.7298], ["O", 0.7016, 0.0156, 0.6366], ["O", 0.1898, 0.6998, 0.712], ["Zn", 0.4843, 0.7422, 0.6799], ["O", 0.9811, 0.7655, 0.741], ["O", 0.3604, 0.5434, 0.6951], ["O", 0.8889, 0.8088, 0.916], ["Zn", 0.3529, 0.8846, 0.7182], ["Zn", 0.087, 0.6304, 0.8003], ["Si", 0.8893, 0.765, 0.8854], ["O", 0.1582, 0.0651, 0.8161], ["Zn", 0.6418, 0.3418, 0.6561], ["O", 0.9668, 0.9021, 0.8654], ["Zn", 0.3398, 0.9968, 0.9466], ["O", 0.7593, 0.5487, 0.7086], ["O", 0.8251, 0.7334, 0.658], ["O", 0.9797, 0.4852, 0.5944], ["O", 0.2297, 0.8503, 0.8673], ["O", 0.7102, 0.3244, 0.738], ["O", 0.9531, 0.9928, 0.6777], ["O", 0.9058, 0.5784, 0.7791], ["O", 0.8594, 0.1648, 0.9631], ["O", 0.5447, 0.4047, 0.8642], ["O", 0.5183, 0.1611, 0.8334], ["Si", 0.4224, 0.6697, 0.8989], ["Zn", 0.5238, 0.4798, 0.8309], ["Zn", 0.0773, 0.4902, 0.896], ["Zn", 0.8477, 0.4776, 0.9453], ["O", 0.4675, 0.6205, 0.7626], ["Zn", 0.4265, 0.6381, 0.6148], ["Zn", 0.4055, 0.1181, 0.6816], ["O", 0.4245, 0.8037, 0.885], ["Zn", 0.8208, 0.2584, 0.7127], ["O", 0.4133, 0.8736, 0.6793], ["Zn", 0.4119, 0.4879, 0.6617], ["Zn", 0.9957, 0.3348, 0.9466], ["Si", 0.6775, 0.9961, 0.605], ["Zn", 0.2166, 0.5149, 0.7699], ["Zn", 0.9856, 0.8146, 0.6081], ["Zn", 0.5277, 0.8461, 0.9497], ["O", 0.9723, 0.4407, 0.7007], ["Zn", 0.4326, 0.3483, 0.6142], ["Zn", 0.6881, 0.183, 0.8253], ["O", 0.3417, 0.1741, 0.9588], ["O", 0.271, 0.5603, 0.9132], ["O", 0.4938, 0.9877, 0.9627], ["Zn", 0.7743, 0.055, 0.7755], ["O", 0.2717, 0.8419, 0.92], ["O", 0.0838, 0.9174, 0.6406], ["O", 0.7296, 0.6646, 0.8756], ["Si", 0.8941, 0.7143, 0.7688], ["Zn", 0.4628, 0.5515, 0.7272], ["O", 0.8086, 0.6527, 0.598], ["Si", 0.2228, 0.2145, 0.8322], ["O", 0.4654, 0.578, 0.8796], ["Zn", 0.3399, 0.1969, 0.74], ["Si", 0.5833, 0.5304, 0.8854], ["O", 0.0468, 0.8194, 0.689], ["O", 0.5878, 0.285, 0.6928]]}, "definitions": "The barrier for holes is the channel's valence edge less the insulator's, and that for electrons is the insulator's conduction edge less the channel's. By our own rule, the glass's valence edge passes over one filled level for every 20 anions, which in oxides usually puts it 0.2 to 0.7 eV under the highest, and with nitrogen can put it further. Its conduction edge passes over up to as many empty levels that are spread over fewer than ten atoms.", "run_times": ["r²SCAN and HSE06 on the channel's crystal (4 atoms): 11 s on 16 vCPUs (Intel Xeon).", "melt, quench and vibrations of the glass with PET-MAD, 6 runs (132 atoms): 2,754 to 3,947 s each on 4 vCPUs (AMD EPYC).", "r²SCAN relaxation of the glass in the DFT code, 6 runs (132 atoms): 155 to 936 s each on 16 vCPUs (AMD EPYC, Intel Xeon).", "levels of the glass in the DFT code, once with HSE06 and twice with dielectric-dependent PBE0, 6 runs (132 atoms): 481 to 1,036 s each on 16 vCPUs (AMD EPYC, Intel Xeon).", "melt and quench of the insulator on the channel with PET-MAD, 10 runs (320 atoms): 1,332 to 3,681 s each on 16 vCPUs (AMD EPYC).", "r²SCAN relaxation of the stack in the DFT code, 10 runs (410 atoms): 461 to 967 s each on 16 vCPUs (AMD EPYC, Intel Xeon)."]}